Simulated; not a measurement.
{"formula": "C3H12N12O3", "space_group": "P-1", "property": "Bader charges", "method": {"name": "r²SCAN+rVV10, with Bader's analysis of the density", "program": "our DFT code", "known_error": "In our tests on over 100 crystals, our DFT code's and VASP's mean charges of an element differed by 0.01 e in the median, and by about 0.3 e at most, in perchlorates, where our DFT code's match a calculation with all the electrons."}, "notes": ["Sites are numbered by element in the order of the structure's list, and are given only where an element's atoms differ by 0.05 e or more.", "A Bader charge is not an oxidation state: in a salt it's usually smaller, and in an alloy it also counts how the atoms share the space.", "Our own script averages the atoms' charges, and gives any maximum of the density on a bond between two like atoms of a non-metal or metalloid to those atoms.", "The remaining notes are on the crystal's structure and ground state.", "In a crystal of molecules, the gap in r²SCAN+rVV10 was typically 35 to 45% narrower than by G₀W₀ in our tests."], "structure": {"cell": {"a": 6.704, "b": 7.78, "c": 10.462, "alpha": 105.24, "beta": 97.61, "gamma": 98.4}, "sites": [["C", "2i", 0.0285, -0.0048, 0.1814], ["C", "2i", 0.263, 0.1207, 0.5192], ["C", "2i", 0.2618, 0.5313, 0.66], ["H", "2i", 0.0663, 0.2437, 0.7804], ["H", "2i", 0.1788, 0.8657, 0.8769], ["H", "2i", 0.1749, -0.0124, 0.5095], ["H", "2i", 0.1897, 0.3803, 0.2177], ["H", "2i", 0.2091, 0.285, 0.0592], ["H", "2i", 0.2673, 0.7104, 0.162], ["H", "2i", 0.2789, 0.7766, 0.328], ["H", "2i", 0.3312, 0.1053, 0.2008], ["H", "2i", 0.3583, 0.1753, 0.6185], ["H", "2i", 0.3522, 0.1161, 0.4392], ["H", "2i", 0.3879, 0.0004, 0.7572], ["H", "2i", 0.4334, 0.1457, 0.9095], ["O", "2i", 0.1096, 0.2328, 0.5064], ["O", "2i", 0.2691, 0.5213, 0.9844], ["O", "2i", 0.4093, 0.7354, 0.9075], ["N", "2i", 0.0584, 0.853, 0.2246], ["N", "2i", 0.1618, 0.9837, 0.8566], ["N", "2i", 0.1379, 0.2696, 0.1364], ["N", "2i", 0.1845, 0.1173, 0.1726], ["N", "2i", 0.2007, 0.4086, 0.5359], ["N", "2i", 0.229, 0.4703, 0.7667], ["N", "2i", 0.2342, 0.4869, 0.4397], ["N", "2i", 0.2572, 0.8153, 0.2422], ["N", "2i", 0.3056, 0.5799, 0.8885], ["N", "2i", 0.326, 0.0875, 0.8245], ["N", "2i", 0.314, 0.6544, 0.5024], ["N", "2i", 0.3358, 0.6886, 0.6381]], "relaxed_in": "r²SCAN+rVV10", "starting_structure": "a measured one from the Crystallography Open Database"}, "values": {"mean_charges_e": {"C": 1.23, "H": 0.36, "O": -0.6, "N": -0.51}, "charges_of_unlike_sites_e": {"C1": 1.79, "C2": 0.37, "C3": 1.52, "H1": 0.52, "H2": 0.49, "H3": 0.09, "H4": 0.42, "H5": 0.43, "H6": 0.44, "H7": 0.42, "H8": 0.48, "H9": 0.08, "H10": 0.07, "H11": 0.41, "H12": 0.44, "O1": -0.66, "O2": -0.55, "O3": -0.59, "N1": -0.94, "N2": -0.92, "N3": -0.71, "N4": -0.92, "N5": -0.29, "N6": -0.67, "N7": -0.1, "N8": -0.74, "N9": 0.64, "N10": -0.72, "N11": -0.11, "N12": -0.67}, "mean_basin_volumes_Å3": {"C": 6.4, "H": 3.7, "O": 14.5, "N": 12.3}}, "ground_state": {"method": "r²SCAN+rVV10", "program": "our DFT code", "energy_above_hull_meV_per_atom": 450, "magnetic_order": "none"}, "notes_on_the_results": {"notes": ["The remaining notes are on the crystal's structure and ground state.", "Its volume ends 7% smaller than in the measured structure from which it began. The calculation leaves out thermal and zero-point expansion.", "Another structure of this formula, a measured one (COD 7051677) in space group P-1 too, made of separate CH₆ON₃, C₂N₁₀ and H₂O groups, lies 233 meV per atom below the crystal."]}, "run_times": {"this_property": ["Our DFT code, r²SCAN+rVV10 single point with Bader charges (60 atoms, 84 k-points): 35 s on 16 vCPUs (AMD EPYC)."]}}